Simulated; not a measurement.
{"formula": "ThIr2Zn2", "space_group": "P4/mmm", "property": "optical response and colour of a metal", "method": {"name": "r²SCAN", "program": "dft", "known_error": "In our tests on 21 metals, its reflectance near 633 nm missed the measured one by 4 percentage points in the median, but by 19 to 28 in copper, TiN and AuAl₂, and in an earlier test by 38 in VN."}, "notes": ["The spectrum is that of independent particles, without local fields or spin–orbit coupling. The free electrons' damping isn't calculated, but taken as 0.1 eV. The transitions between bands are smeared by 0.1 eV, and their lifetimes, which would smooth peaks and dips, are left out.", "A reflectance is a flat surface's at normal incidence, and the colour is that of its mirror reflection in daylight. They and ε are means over polarisations. The film is free-standing and has that mean ε, and the sunlight is AM1.5G. The sphere is far smaller than the wavelength, and a value for a range is a mean over photon energy.", "The lowest plasmon is taken as the first energy at which ε₁ rises through zero with an ε₂ under 2, or under 5 if that zero is sharp. The strongest peak of energy loss can lie far higher. Over 8 eV ε₁ often grazes zero, so the plasmon can be many eV wide, and another zero could have counted. Its energy hasn't been tested against measurement."], "values": {"unscreened_plasma_energy_of_free_electrons_eV": 4.59, "least_unscreened_plasma_energy_over_polarisations_eV": 3.63, "polarisation_of_plasmon_and_onset": "across c", "lowest_plasmon_eV": 15.26, "interband_onset_eV": null, "reflectance_percent": {"450 nm": 51, "550 nm": 62, "633 nm": 60, "650 nm": 59}, "permittivity_at_633_nm": {"ε1": 1.7, "ε2": 31}, "interband_ε2": {"0.5 eV": 49, "0.75 eV": 31, "1 eV": 20, "1.25 eV": 20, "1.5 eV": 26, "2 eV": 31, "3 eV": 14, "5 eV": 8.5}, "colour_CIELAB": {"L*": 82, "a*": -2, "b*": 8, "C*": 9}, "sunlight_absorbed_by_an_opaque_piece_percent": 41, "daylight_through_a_10_nm_film_percent": 18, "width_of_hyperbolic_range_eV": 0.0, "absorption_of_a_small_sphere_in_water_um2_per_um3": {"400 to 700 nm": 14, "700 to 1350 nm": 4.7}, "mean_interband_ε2_from_800_to_2500_nm": 27}, "structure": {"cell": {"a": 3.971, "c": 5.85}, "sites": [["Th", "1a", 0, 0, 0], ["Ir", "2h", 0.5, 0.5, 0.2242], ["Zn", "2e", 0, 0.5, 0.5]], "relaxed_in": "r²SCAN", "starting_structure": "a calculated one from the Alexandria database"}, "ground_state": {"method": "r²SCAN", "program": "dft", "energy_above_hull_meV_per_atom": 0, "magnetic_order": "none"}, "notes_on_the_results": {"notes": ["The free electrons' plasma energy is 4.59 eV (5.0 across c and 3.6 along c). The plasmon is given for light polarised across c, where the crystal conducts best. That polarisation's ε₁ first rises through zero at 1.23 eV, but with an ε₂ of 23 that is too damped to count as a plasmon. The lowest zero that is sharp, or has little loss, is the plasmon at 15.26 eV.", "Up to 8 eV, the mean ε₂ of the transitions between bands has a local peak of 30 at 1.9 eV. For light polarised across c, the ε₂ of the transitions between bands is already over 1 at 0.3 eV, the lowest energy that is looked at, so no onset is given. A clear window, in which it stays under 1 just above the plasmon, is looked for only where the plasmon lies under 5 eV.", "The absorption of a small sphere of it in water has no strong, clear peak between 0.5 and 5 eV, but rises to 68 μm² per μm³ by 5 eV. The sphere's plasmon needs ε₁ near −3.5 and a small ε₂.", "From 0.74 eV to 1.23 eV, ε₁ is negative for one polarisation and positive for another, and that is the widest of several such stretches. But to count as hyperbolic it has to be larger in size than ε₂ in both, and no such range is 0.05 eV wide. Within that stretch it comes nearest at 1.01 eV, where ε is −15 + 24i across c and 10 + 16i along c."]}, "run_times": {"this_property": ["r²SCAN single point with independent-particle optics (5 atoms, 640 k-points, 320-point k-mesh for the optics, 89 bands, k·p interpolation between the k-points): 54 s on 4 vCPUs (Intel Xeon)."]}}